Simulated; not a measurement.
{"formula": "La2Cu3Al", "space_group": "P6_3/mmc", "property": "plasma frequency and Fermi velocity", "method": {"name": "r²SCAN", "program": "The DFT code and BoltzTraP2 26.3.1", "known_error": "In our tests on 28 metals, its plasma frequencies missed the measured ones by 13% in the median and were mostly too high, most of all in the magnets Fe and FeSn, at 1.7 and 2.6 times the measured."}, "notes": ["BoltzTraP2 interpolated the bands from 504 irreducible k-points. The sums over the Fermi surface are at 300 K, without spin–orbit coupling. The plasma frequency is Drude's, unscreened. All electrons are taken to have one mean free path λ, which isn't calculated. Correlations that make electrons heavier are left out."], "structure": {"cell": {"a": 5.641, "c": 8.446}, "sites": [["La", "4f", "1/3", "2/3", 0.0461], ["Cu", "6h", 0.8446, 0.6892, 0.25], ["Al", "2a", 0, 0, 0]], "relaxed_in": "r²SCAN", "starting_structure": "a calculated one from the Alexandria database"}, "values": {"plasma_frequency_eV": 3.57, "rms_fermi_velocity_1e5_m_per_s": 4.78, "resistivity_times_mean_free_path_1e-16_ohm_m2": 18.9, "lowest_plasma_frequency_eV": 3.37, "highest_plasma_frequency_eV": 3.67, "resistivity_times_mean_free_path_along_best_axis_1e-16_ohm_m2": 17.9, "resistivity_times_mean_free_path_along_worst_axis_1e-16_ohm_m2": 21.4}, "ground_state": {"method": "r²SCAN", "program": "dft", "energy_above_hull_meV_per_atom": 16, "magnetic_order": "none"}, "notes_on_the_results": {"notes": ["The plasma frequency is 3.67 eV in the ab plane and 3.37 along c, with a root mean square of 3.57. On their own k-mesh, these sums have 0.42 states per eV and atom at the Fermi level.", "The resistivity times λ is 17.9 × 10⁻¹⁶ Ω m² in the ab plane and 21.4 along c, with a harmonic mean of 18.9."]}, "run_times": {"this_property": ["r²SCAN single point with band energies (12 atoms, 245 k-points, bands at 40 k-points): 27 s on 4 vCPUs (AMD EPYC).", "r²SCAN single point with band energies, 6 runs (12 atoms, 245 k-points): from 11 s (bands at 95 k-points) to 29 s (bands at 320 k-points) on 16 vCPUs (AMD EPYC), summing to 2.1 min.", "BoltzTraP2, band interpolation and Boltzmann transport, 4 runs (12 atoms): from 3 s (6 bands, 40 irreducible k-points) to 5 s (6 bands, 504 irreducible k-points) on 4 vCPUs (Intel Xeon), summing to 16 s.", "Together these used 37 vCPU-minutes."]}}